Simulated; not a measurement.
{"formula": "C13H9N5O2", "space_group": "P-1", "property": "electric field gradients and quadrupole couplings", "method": {"name": "r²SCAN+rVV10", "program": "dft", "known_error": "In our tests on 74 crystals, 83 quadrupole couplings of various elements lay typically 10% from the measured ones, and within 25% four times in five, though small ones can be far off."}, "notes": ["The gradients are for atoms at rest. Vzz is the tensor's principal value of largest size. A coupling is the size of eQVzz/h, for the isotope's tabulated quadrupole moment Q (Stone, IAEA, INDC(NDS)-0833, 2021). A site's number counts its element's sites in the structure's order.", "Our tests had no ²H, and no ¹⁴N in a molecule. Where water or a CH₃, NH₃ or NH₄ group turns, a measured coupling is an average, and can be far smaller.", "The remaining notes are on the crystal's structure and ground state.", "In a crystal of molecules, the gap in r²SCAN+rVV10 was typically 35 to 45% narrower than by G₀W₀ in our tests."], "caution": "Some of these results are doubtful; see the notes after them.", "values": {"sites": {"C1": {"Vzz_1e21_V_per_m2": 2.51, "asymmetry": 0.27}, "C2": {"Vzz_1e21_V_per_m2": -2.95, "asymmetry": 0.68}, "C3": {"Vzz_1e21_V_per_m2": 3.45, "asymmetry": 0.22}, "C4": {"Vzz_1e21_V_per_m2": 3.38, "asymmetry": 0.21}, "C5": {"Vzz_1e21_V_per_m2": -3.26, "asymmetry": 0.1}, "C6": {"Vzz_1e21_V_per_m2": -2.57, "asymmetry": 0.13}, "C7": {"Vzz_1e21_V_per_m2": 3.14, "asymmetry": 0.59}, "C8": {"Vzz_1e21_V_per_m2": 2.7, "asymmetry": 0.35}, "C9": {"Vzz_1e21_V_per_m2": 3.87, "asymmetry": 0.04}, "C10": {"Vzz_1e21_V_per_m2": 2.85, "asymmetry": 0.14}, "C11": {"Vzz_1e21_V_per_m2": -1.64, "asymmetry": 0.49}, "C12": {"Vzz_1e21_V_per_m2": 2.26, "asymmetry": 0.59}, "C13": {"Vzz_1e21_V_per_m2": 3.18, "asymmetry": 0.05}, "H1": {"Vzz_1e21_V_per_m2": 2.81, "asymmetry": 0.07, "isotope": "2H", "quadrupole_coupling_size_MHz": 0.194, "highest_NQR_line_MHz": 0.149}, "H2": {"Vzz_1e21_V_per_m2": 2.92, "asymmetry": 0.07, "isotope": "2H", "quadrupole_coupling_size_MHz": 0.202, "highest_NQR_line_MHz": 0.155}, "H3": {"Vzz_1e21_V_per_m2": 2.82, "asymmetry": 0.07, "isotope": "2H", "quadrupole_coupling_size_MHz": 0.195, "highest_NQR_line_MHz": 0.149}, "H4": {"Vzz_1e21_V_per_m2": 2.89, "asymmetry": 0.04, "isotope": "2H", "quadrupole_coupling_size_MHz": 0.2, "highest_NQR_line_MHz": 0.152}, "H5": {"Vzz_1e21_V_per_m2": 2.82, "asymmetry": 0.04, "isotope": "2H", "quadrupole_coupling_size_MHz": 0.195, "highest_NQR_line_MHz": 0.148}, "H6": {"Vzz_1e21_V_per_m2": 2.91, "asymmetry": 0.02, "isotope": "2H", "quadrupole_coupling_size_MHz": 0.201, "highest_NQR_line_MHz": 0.152}, "H7": {"Vzz_1e21_V_per_m2": 2.85, "asymmetry": 0.05, "isotope": "2H", "quadrupole_coupling_size_MHz": 0.197, "highest_NQR_line_MHz": 0.15}, "H8": {"Vzz_1e21_V_per_m2": 2.92, "asymmetry": 0.05, "isotope": "2H", "quadrupole_coupling_size_MHz": 0.202, "highest_NQR_line_MHz": 0.154}, "H9": {"Vzz_1e21_V_per_m2": 2.89, "asymmetry": 0.05, "isotope": "2H", "quadrupole_coupling_size_MHz": 0.2, "highest_NQR_line_MHz": 0.152}, "O1": {"Vzz_1e21_V_per_m2": -22.2, "asymmetry": 0.66, "isotope": "17O", "quadrupole_coupling_size_MHz": 13.8, "highest_NQR_line_MHz": 3.85}, "O2": {"Vzz_1e21_V_per_m2": -22.2, "asymmetry": 0.66, "isotope": "17O", "quadrupole_coupling_size_MHz": 13.8, "highest_NQR_line_MHz": 3.85}, "N1": {"Vzz_1e21_V_per_m2": -2.37, "asymmetry": 0.12, "Vzz_axis": "at 62° to its shortest bond (to O)", "isotope": "14N", "quadrupole_coupling_size_MHz": 1.17, "highest_NQR_line_MHz": 0.916}, "N2": {"Vzz_1e21_V_per_m2": -9.49, "asymmetry": 0.24, "Vzz_axis": "at 57° to its shortest bond (to C)", "isotope": "14N", "quadrupole_coupling_size_MHz": 4.69, "highest_NQR_line_MHz": 3.8}, "N3": {"Vzz_1e21_V_per_m2": -5.1, "asymmetry": 0.49, "Vzz_axis": "at 87° to its shortest bond (to C)", "isotope": "14N", "quadrupole_coupling_size_MHz": 2.52, "highest_NQR_line_MHz": 2.2}, "N4": {"Vzz_1e21_V_per_m2": -9.42, "asymmetry": 0.15, "Vzz_axis": "at 65° to its shortest bond (to N)", "isotope": "14N", "quadrupole_coupling_size_MHz": 4.65, "highest_NQR_line_MHz": 3.67}, "N5": {"Vzz_1e21_V_per_m2": -8.53, "asymmetry": 0.95, "Vzz_axis": "at 44° to its shortest bond (to N)", "isotope": "14N", "quadrupole_coupling_size_MHz": 4.22, "highest_NQR_line_MHz": 4.16}}}, "structure": {"cell": {"a": 6.396, "b": 6.308, "c": 13.974, "alpha": 96.93, "beta": 91.27, "gamma": 98.9}, "sites": [["C", "2i", 0.0169, 0.2052, 0.4154], ["C", "2i", 0.0282, 0.2412, 0.2474], ["C", "2i", 0.1246, 0.1959, 0.3306], ["C", "2i", 0.173, 0.7019, 0.7537], ["C", "2i", 0.1853, 0.7387, 0.5849], ["C", "2i", 0.2245, 0.7287, 0.4074], ["C", "2i", 0.235, 0.724, 0.1055], ["C", "2i", 0.2797, 0.6897, 0.6688], ["C", "2i", 0.3872, 0.223, 0.8928], ["C", "2i", 0.388, 0.2259, 0.7937], ["C", "2i", 0.4036, 0.7458, 0.354], ["C", "2i", 0.4173, 0.7477, 0.2502], ["C", "2i", 0.4208, 0.7508, 0.0554], ["H", "2i", 0.0913, 0.1689, 0.4805], ["H", "2i", 0.059, 0.7099, 0.3864], ["H", "2i", 0.0826, 0.702, 0.067], ["H", "2i", 0.2436, 0.6653, 0.8195], ["H", "2i", 0.2401, 0.1993, 0.93], ["H", "2i", 0.2801, 0.1499, 0.3292], ["H", "2i", 0.2417, 0.2071, 0.7506], ["H", "2i", 0.4341, 0.6412, 0.6674], ["H", "2i", 0.4161, 0.7529, 0.9781], ["O", "2i", 0.0403, 0.2155, 0.0822], ["O", "2i", 0.3351, 0.2351, 0.1649], ["N", "2i", 0.1428, 0.2298, 0.1587], ["N", "2i", 0.2306, 0.7237, 0.2007], ["N", "2i", 0.2978, 0.7354, 0.4993], ["N", "2i", 0.4247, 0.2377, 0.5839], ["N", "2i", 0.4877, 0.2441, 0.4966]], "relaxed_in": "r²SCAN+rVV10", "starting_structure": "a measured one from the Crystallography Open Database"}, "ground_state": {"method": "r²SCAN+rVV10", "program": "dft", "energy_above_hull_meV_per_atom": 373, "magnetic_order": "none"}, "notes_on_the_results": {"notes": ["By Löwdin's projections, N2's p orbital along the axis of Vzz holds 1.63 electrons, and the two across it 1.15 each on average; N4's p orbital along the axis of Vzz holds 1.55 electrons, and the two across it 1.10 each on average; N5's p orbital along the axis of Vzz holds 1.46 electrons, and the two across it 1.07 each on average. These counts move charge from anions to cations, so they compare only between sites with like neighbours, and to about 0.03 electron. In our tests such counts followed large changes of a gradient, but not always those of about 10%.", "Where the asymmetry is near 1, Vzz's sign and axis say little.", "The remaining notes are on the crystal's structure and ground state.", "Its volume ends 6% smaller than in the measured structure from which it began. The calculation leaves out thermal and zero-point expansion."]}, "run_times": {"this_property": ["r²SCAN+rVV10 single point with electric field gradients (58 atoms, 72 k-points): 25 s on 16 vCPUs (AMD EPYC).", "r²SCAN+rVV10 single point (58 atoms, 72 k-points): 42 s on 16 vCPUs (AMD EPYC).", "Together these used 18 vCPU-minutes."]}}